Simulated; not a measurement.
{"formula": "Ba3ZnGe2O8", "space_group": "P-3m1", "property": "elastic stiffness", "method": {"name": "r²SCAN, from the stresses under strains of about 1% with the atoms relaxed, at 0 K", "program": "dft", "known_error": "In our tests of r²SCAN on semiconductors and insulators without moments, the bulk modulus was typically 6% from the measured one (167 crystals), and the shear modulus 4%, mostly too high (57)."}, "notes": ["The constants are the independent ones, in Voigt's notation, with x along a and y in the plane of a and b.", "The first three moduli are a polycrystal's, as Hill's means of Reuss's and Voigt's bounds, and they give the sound speeds and the Debye temperature. The hydrostatic bulk modulus is a single crystal's, in the limit of zero pressure. The minimum conductivity is Cahill's estimate of what vibrations alone would carry in the same solid fully disordered, at high temperature, and isn't the crystal's.", "An elastically stable crystal can still have unstable vibrations.", "The remaining notes are on the crystal's structure and ground state.", "The gap in r²SCAN is typically 20 to 30% too narrow, by our tests."], "structure": {"cell": {"a": 5.727, "c": 7.393}, "sites": [["Ba", "1a", 0, 0, 0], ["Ba", "2d", "1/3", "2/3", 0.342], ["Zn", "1b", 0, 0, 0.5], ["Ge", "2d", "1/3", "2/3", 0.7744], ["O", "2d", "1/3", "2/3", 0.0066], ["O", "6i", 0.1687, 0.8313, 0.6803]], "relaxed_in": "r²SCAN", "starting_structure": "a calculated one from the Alexandria database"}, "values": {"bulk_modulus_GPa": 96.8, "shear_modulus_GPa": 40.0, "young_modulus_GPa": 106, "poisson_ratio": 0.32, "elastically_stable": true, "elastic_constants_GPa": {"C11": 152, "C12": 78.7, "C13": 43.1, "C33": 243, "C44": 31.9, "C14": 12.1}, "density_g_per_cm3": 5.94, "hydrostatic_bulk_modulus_GPa": 96.2, "bulk_modulus_bounds_GPa": [96.2, 97.4], "shear_modulus_bounds_GPa": [34.5, 45.6], "universal_anisotropy_index": 1.6, "bulk_over_shear_modulus": 2.42, "young_moduli_along_x_y_z_GPa": [99.0, 99.0, 227], "linear_compressibilities_along_x_y_z_per_TPa": [3.82, 3.82, 2.76], "longitudinal_sound_speed_km_per_s": 5.03, "transverse_sound_speed_km_per_s": 2.6, "mean_sound_speed_km_per_s": 2.91, "debye_temperature_K": 351, "minimum_lattice_thermal_conductivity_W_per_m_K": 0.94}, "ground_state": {"method": "r²SCAN", "program": "dft", "energy_above_hull_meV_per_atom": 42, "magnetic_order": "none"}, "run_times": {"this_property": ["r²SCAN relaxation in a fixed cell for the elastic constants, 4 runs (14 atoms, 100 k-points, 5 steps): 13 to 17 s each on 16 vCPUs (AMD EPYC), summing to 59 s.", "r²SCAN relaxation in a fixed cell for the elastic constants (14 atoms, 100 k-points, 3 steps): 17 s on 4 vCPUs (AMD EPYC).", "Together these used 17 vCPU-minutes."]}}